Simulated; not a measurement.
{"material": "amorphous SiO₂/largely crystalline HfO₂ with an oxide layer of 75% Ag and 25% Mg", "family": "dipole layers between amorphous silica and largely crystalline hafnia", "design": {"dopant": "Mg", "codopant": "Ag", "share": 75}, "added_cations_1e14_per_cm2": {"Ag": 5.44, "Mg": 1.81}, "method": "Learned potentials made this structure. NEP89 quenched the two films, and PET-MAD relaxed them, and then, with every mass set to 25 u, melted the middle of the stack at 5000 K, held it at 3200 K for 4.5 ps, cooled it to 1400 K in 9 ps and then to 100 K, and relaxed it. r²SCAN at 500 eV (PAW, Γ point, dipole correction) then relaxed it for up to 12 steps, towards 0.12 eV/Å. Atoms tagged 0 stayed where the potentials put them, and those tagged 2 moved as one body. The undoped stacks' and crystalline oxides' values were calculated beforehand in the DFT code, with the same PAW files. A threshold shift is the vacuum step of a blank, which is the same stack with a layer of HfO₂, less this stack's.", "check_against_measurements": "This method missed its check: for six elements, differences between mean shifts were 0.32 V off, where 0.25 was allowed and predicting no change gives 0.44. That supports a large change's direction, and not its size. The other quantities are unchecked. No measured shift was compared for Ag.", "limits": "There is no silicon channel, gate metal or fixed charge, and the layer was put at the interface by hand. The potentials have no explicit long-range electrostatics. PET-MAD's energies favour large dipoles more than r²SCAN's do, so it probably exaggerates differences between layers. The slab's free faces can set its gap. The melt's height is fixed by an assumed volume for each oxide, which the added thickness mostly repeats.", "note": "This is one small glass. Its step scatters from glass to glass by 0.6 to 1.2 V, depending on the layer, so only the mean of many is a prediction. A state's shares are as the DFT code divides it among the atoms, and another division would give other shares.", "zero_of_the_shifts": "The blank only adds HfO₂ to HfO₂, which should shift nothing, yet its vacuum step lies 0.26 ± 0.05 V from that of the stack with no layer, for an unknown cause. So the zero of these shifts is unsure by about that much, and those from the blank were mostly more negative than the measured ones.", "threshold_shift_of_all_cells_V": {"mean": -0.831, "standard_error": 0.078, "cells": 123, "mean_from_the_stack_with_no_layer": -0.569}, "r2SCAN": {"vacuum_step_hafnia_less_silica_eV": -0.651, "slab_gap_eV": 2.738, "highest_filled_state_shares": {"O": 0.36, "Si": 0.02, "Hf": 0.01, "Ag": 0.61, "Mg": 0.0}, "lowest_empty_state_shares": {"O": 0.43, "Si": 0.06, "Hf": 0.02, "Ag": 0.47, "Mg": 0.01}, "threshold_shift_V": -0.908, "largest_force_left_eV_per_angstrom": 0.086, "dopants": {"Ag": {"effective_coordination_number": 2.71, "oxygen_bond_angstrom": 2.253, "share_of_its_oxygens_on_Si": 0.82, "share_of_its_oxygens_on_Hf": 0.45}, "Mg": {"effective_coordination_number": 4.42, "oxygen_bond_angstrom": 2.096, "share_of_its_oxygens_on_Si": 0.3, "share_of_its_oxygens_on_Hf": 0.9}}, "Si_O_Si_bridges": 41, "oxygens_on_one_Si": 14, "O_O_bonds": 0}, "structure_from_the_learned_potentials": {"cell_angstrom": [10.5, 10.5, 28.0], "elements": "O O Si O O O O Si Si O O Si O O O Si O O Si Si Si O O Si O O O Si O O Si Si O O O O O Si Si O O O Si Si O O Si O O Si O O O O O O O O O Si O Si Si O O O O Si Si O O Si O Hf O Hf O Hf Hf O O Hf Hf O O O O Hf O O O O O O O Hf O Hf O Hf O Hf O O Hf O O Hf O O O Hf O Hf O O O O O Hf O O O Hf O O O O Hf Hf O Hf Hf Hf O O O Hf O O O O O Hf O Ag Ag Ag O Ag O Ag Mg Ag O Mg O", "tags": "0111010001010011100100100000110011000100101011101110101000011010111101111122111211212222112221121111121221112222222211111211121212211212222112221111111111111", "positions_angstrom": [[2.293, 9.936, 7.002], [7.962, 0.589, 9.698], [4.278, 9.053, 14.063], [2.744, 5.766, 10.469], [10.026, 10.475, 7.208], [1.179, 10.384, 16.254], [7.614, 9.796, 5.899], [3.198, 8.731, 6.408], [0.568, 2.601, 8.476], [4.83, 1.841, 12.414], [9.346, 1.275, 5.111], [5.584, 0.464, 12.032], [1.461, 1.271, 8.483], [9.196, 4.045, 5.242], [3.674, 3.325, 10.6], [7.15, 6.76, 9.303], [4.455, 7.438, 14.075], [6.15, 9.936, 8.054], [1.002, 10.329, 7.902], [7.374, 4.426, 11.265], [3.392, 6.002, 7.284], [3.493, 7.612, 7.561], [0.014, 6.9, 13.472], [0.441, 7.893, 5.608], [5.853, 1.203, 6.093], [0.282, 7.858, 7.249], [1.754, 5.787, 7.351], [6.083, 5.442, 6.55], [0.231, 9.559, 13.808], [5.429, 0.239, 10.428], [0.398, 6.431, 8.06], [9.341, 2.633, 6.031], [7.654, 5.365, 9.976], [3.744, 3.969, 13.278], [2.081, 8.043, 5.336], [0.166, 2.857, 6.934], [4.703, 9.292, 5.926], [2.952, 4.403, 9.618], [6.062, 10.117, 6.438], [10.09, 9.16, 5.027], [10.346, 1.429, 18.197], [6.029, 2.026, 8.554], [2.604, 3.885, 14.431], [9.2, 10.286, 5.802], [0.494, 9.413, 9.224], [1.512, 3.778, 9.122], [9.981, 8.249, 9.807], [9.614, 5.577, 7.464], [9.55, 1.21, 11.818], [4.532, 3.353, 11.98], [9.806, 2.454, 9.445], [6.267, 6.156, 7.993], [1.238, 4.535, 13.82], [4.55, 5.86, 6.083], [9.978, 8.456, 11.4], [10.116, 6.56, 5.096], [7.469, 5.895, 5.777], [5.995, 3.833, 6.554], [8.076, 2.392, 7.011], [6.417, 0.568, 9.207], [4.836, 9.668, 12.664], [9.087, 5.544, 5.887], [8.806, 1.747, 10.507], [3.85, 4.76, 8.254], [8.512, 7.799, 9.171], [8.449, 8.789, 13.454], [6.156, 7.545, 10.269], [9.922, 8.298, 13.015], [6.465, 2.39, 7.036], [7.734, 2.901, 10.903], [0.327, 6.806, 9.606], [1.433, 9.394, 14.98], [1.062, 6.08, 17.396], [6.489, 10.487, 16.492], [4.52, 0.489, 20.964], [8.012, 1.751, 22.543], [9.564, 5.441, 15.756], [9.717, 5.173, 17.706], [1.133, 2.833, 19.036], [6.258, 2.902, 22.972], [8.285, 5.038, 12.451], [8.768, 0.387, 13.559], [9.758, 4.337, 21.44], [9.786, 3.818, 19.376], [4.519, 5.739, 20.958], [9.765, 0.46, 22.917], [1.009, 0.494, 20.959], [4.514, 6.998, 22.54], [5.148, 9.418, 15.364], [2.798, 9.702, 14.183], [9.768, 8.152, 22.97], [8.015, 8.467, 21.157], [4.517, 8.466, 21.151], [7.025, 8.533, 16.929], [4.401, 3.873, 17.794], [4.513, 1.751, 22.543], [6.382, 2.824, 19.104], [0.834, 6.066, 15.197], [6.278, 8.83, 19.488], [6.283, 3.785, 17.04], [10.007, 1.768, 14.604], [1.01, 1.752, 22.542], [2.655, 9.315, 19.334], [1.009, 3.218, 21.15], [1.011, 7.002, 22.537], [8.253, 3.476, 17.412], [8.686, 6.673, 18.369], [8.095, 8.524, 18.665], [6.269, 0.461, 22.914], [4.512, 3.213, 21.148], [2.761, 5.709, 22.902], [9.765, 9.589, 21.443], [8.008, 5.744, 20.96], [2.76, 4.332, 21.438], [8.009, 3.218, 21.152], [1.004, 5.742, 20.957], [5.8, 4.348, 11.751], [4.149, 7.048, 17.62], [4.799, 10.399, 17.953], [8.325, 2.075, 18.952], [7.713, 0.629, 15.182], [2.762, 8.149, 22.968], [5.594, 1.93, 16.68], [4.584, 1.808, 18.563], [9.773, 9.386, 19.295], [6.263, 5.709, 22.916], [1.474, 7.906, 15.516], [6.262, 8.151, 22.973], [2.968, 5.365, 17.632], [6.268, 9.584, 21.446], [8.02, 0.494, 20.961], [0.719, 1.847, 16.076], [4.398, 8.65, 18.814], [6.261, 4.336, 21.442], [2.454, 4.37, 19.323], [9.76, 2.903, 22.97], [2.762, 0.46, 22.91], [8.014, 6.999, 22.544], [2.761, 2.901, 22.968], [2.831, 5.063, 15.597], [0.898, 3.579, 17.179], [1.014, 8.469, 21.146], [9.759, 5.71, 22.912], [2.765, 9.585, 21.443], [6.175, 5.461, 16.039], [3.676, 6.441, 12.348], [4.032, 7.806, 9.96], [0.74, 5.473, 11.67], [7.08, 0.541, 12.524], [6.763, 7.767, 12.38], [7.69, 0.414, 18.129], [9.522, 3.536, 13.424], [5.568, 7.349, 15.949], [7.344, 5.388, 14.298], [2.615, 1.582, 18.598], [0.967, 10.214, 18.696], [2.36, 2.445, 15.085]]}, "structure_after_r2SCAN": {"cell_angstrom": [10.5, 10.5, 28.0], "elements": "O O Si O O O O Si Si O O Si O O O Si O O Si Si Si O O Si O O O Si O O Si Si O O O O O Si Si O O O Si Si O O Si O O Si O O O O O O O O O Si O Si Si O O O O Si Si O O Si O Hf O Hf O Hf Hf O O Hf Hf O O O O Hf O O O O O O O Hf O Hf O Hf O Hf O O Hf O O Hf O O O Hf O Hf O O O O O Hf O O O Hf O O O O Hf Hf O Hf Hf Hf O O O Hf O O O O O Hf O Ag Ag Ag O Ag O Ag Mg Ag O Mg O", "tags": "0111010001010011100100100000110011000100101011101110101000011010111101111122111211212222112221121111121221112222222211111211121212211212222112221111111111111", "positions_angstrom": [[2.293, 9.936, 7.002], [7.935, 0.589, 9.692], [4.089, 9.067, 13.974], [2.68, 5.777, 10.42], [10.026, 10.475, 7.208], [1.034, 10.343, 16.187], [7.614, 9.796, 5.899], [3.198, 8.731, 6.408], [0.568, 2.601, 8.476], [4.802, 1.861, 12.397], [9.346, 1.275, 5.111], [5.49, 0.461, 11.975], [1.461, 1.271, 8.483], [9.196, 4.045, 5.242], [3.623, 3.32, 10.575], [7.122, 6.79, 9.293], [4.276, 7.452, 13.973], [6.15, 9.936, 8.054], [1.002, 10.329, 7.902], [7.326, 4.436, 11.242], [3.392, 6.002, 7.284], [3.493, 7.612, 7.561], [-0.11, 6.877, 13.359], [0.441, 7.893, 5.608], [5.853, 1.203, 6.093], [0.282, 7.858, 7.249], [1.754, 5.787, 7.351], [6.083, 5.442, 6.55], [0.045, 9.528, 13.779], [5.338, 0.251, 10.371], [0.398, 6.431, 8.06], [9.341, 2.633, 6.031], [7.635, 5.411, 9.991], [3.662, 3.978, 13.228], [2.081, 8.043, 5.336], [0.166, 2.857, 6.934], [4.703, 9.292, 5.926], [2.925, 4.413, 9.6], [6.062, 10.117, 6.438], [10.09, 9.16, 5.027], [10.127, 1.436, 18.113], [6.029, 2.026, 8.554], [2.468, 3.876, 14.328], [9.2, 10.286, 5.802], [0.489, 9.41, 9.214], [1.485, 3.797, 9.101], [9.935, 8.264, 9.767], [9.614, 5.577, 7.464], [9.479, 1.222, 11.83], [4.479, 3.362, 11.95], [9.808, 2.436, 9.45], [6.267, 6.156, 7.993], [1.107, 4.502, 13.684], [4.55, 5.86, 6.083], [9.862, 8.507, 11.35], [10.116, 6.56, 5.096], [7.469, 5.895, 5.777], [5.995, 3.833, 6.554], [8.076, 2.392, 7.011], [6.392, 0.568, 9.203], [4.697, 9.698, 12.608], [9.087, 5.544, 5.887], [8.772, 1.755, 10.499], [3.85, 4.76, 8.254], [8.478, 7.817, 9.112], [8.293, 8.73, 13.402], [6.115, 7.581, 10.237], [9.769, 8.272, 12.949], [6.465, 2.39, 7.036], [7.705, 2.926, 10.85], [0.284, 6.817, 9.601], [1.272, 9.358, 14.911], [0.844, 6.059, 17.274], [6.26, 10.509, 16.389], [4.281, 0.525, 20.842], [7.773, 1.787, 22.421], [9.377, 5.428, 15.609], [9.49, 5.174, 17.564], [0.904, 2.856, 18.936], [6.019, 2.938, 22.85], [8.213, 5.021, 12.458], [8.634, 0.341, 13.509], [9.519, 4.373, 21.319], [9.56, 3.846, 19.252], [4.28, 5.775, 20.837], [9.526, 0.496, 22.796], [0.77, 0.53, 20.838], [4.275, 7.034, 22.419], [4.897, 9.425, 15.312], [2.598, 9.688, 14.06], [9.529, 8.188, 22.848], [7.776, 8.503, 21.035], [4.278, 8.502, 21.03], [6.812, 8.546, 16.814], [4.172, 3.883, 17.687], [4.274, 1.787, 22.422], [6.156, 2.852, 18.981], [0.663, 6.031, 15.075], [6.047, 8.834, 19.372], [6.052, 3.789, 16.944], [9.846, 1.708, 14.607], [0.771, 1.788, 22.42], [2.43, 9.346, 19.223], [0.77, 3.254, 21.029], [0.772, 7.038, 22.415], [8.033, 3.471, 17.284], [8.473, 6.686, 18.216], [7.864, 8.536, 18.555], [6.03, 0.497, 22.793], [4.273, 3.249, 21.027], [2.523, 5.745, 22.781], [9.526, 9.625, 21.322], [7.769, 5.78, 20.838], [2.522, 4.368, 21.316], [7.771, 3.254, 21.031], [0.765, 5.778, 20.835], [5.746, 4.35, 11.698], [3.929, 7.061, 17.527], [4.585, 10.424, 17.869], [8.109, 2.085, 18.827], [7.467, 0.618, 15.04], [2.523, 8.185, 22.847], [5.375, 1.942, 16.567], [4.347, 1.826, 18.453], [9.542, 9.394, 19.177], [6.024, 5.745, 22.794], [1.329, 7.863, 15.422], [6.023, 8.187, 22.852], [2.76, 5.375, 17.532], [6.029, 9.62, 21.324], [7.781, 0.53, 20.84], [0.615, 1.821, 16.014], [4.167, 8.671, 18.709], [6.022, 4.372, 21.321], [2.227, 4.386, 19.211], [9.521, 2.939, 22.848], [2.523, 0.496, 22.789], [7.775, 7.035, 22.423], [2.522, 2.937, 22.846], [2.651, 5.048, 15.5], [0.68, 3.576, 17.062], [0.776, 8.505, 21.025], [9.52, 5.746, 22.791], [2.526, 9.621, 21.322], [5.95, 5.473, 15.953], [3.489, 6.465, 12.277], [3.982, 7.899, 9.977], [0.527, 5.344, 11.56], [7.007, 0.48, 12.392], [6.598, 7.666, 12.39], [7.469, 0.427, 18.012], [9.284, 3.485, 13.532], [5.348, 7.361, 15.883], [7.178, 5.412, 14.256], [2.376, 1.61, 18.423], [0.738, 10.219, 18.596], [2.225, 2.435, 14.985]]}, "run_times": ["melt and quench of 2 cells with the learned potential PET-MAD, 64 runs (157 atoms): 2,581 to 6,597 s each on 4 vCPUs (AMD EPYC, Intel Xeon).", "r²SCAN relaxation, 125 runs (157 atoms): 120 to 1,118 s each on 16 vCPUs (AMD EPYC, Intel Xeon).", "HSE06 single point, 4 runs (157 atoms): 373 to 488 s each on 16 vCPUs (AMD EPYC)."]}